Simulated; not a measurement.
{"step": "Cu(hfac)* → Cu* + hfac*", "abbreviations": {"hfac": "hexafluoroacetylacetonate, C5HO2F6"}, "face": "θ-CuAl₂(101)", "about": "Part of a network of reactions for the thermal atomic layer deposition of CuAl2 on itself. The slab was cut from the crystal at rev-vdW-DF2's lattice (a = 6.044, c = 4.870 Å), and is 6.3 Å thick, with its lowest 42% of atoms held and Al and Cu outermost. In rev-vdW-DF2 its surface energy is 20% above that of the lowest face that was tried, (001), at chemical potentials midway between those of the film's equilibria with its two neighbouring solids. In rev-vdW-DF2's tests of this slab with Cl, CO and an adatom, a finer k-mesh than the energies' moved an energy of adsorption by up to 0.03 eV (2.5%), a wider cell (where the site was the same) by 0.01 eV (1.1%), and more held layers by 0.11 eV (10.4%), where the percentages are of those energies' mean size. By rev-vdW-DF2's static energies this ending would take up more Al even at the film's Al-poor limit, so a lone fragment here binds to a face that would probably be partly covered. The film is taken to be this form of the crystal, though it may grow in another, or be amorphous.", "method": "Plane-wave PAW DFT in our DFT code. rev-vdW-DF2 made the structures and vibrations, from starts that learned potentials proposed, and r²SCAN+rVV10, optB88-vdW and RPBE are single points on those structures. optB88-vdW is close kin to rev-vdW-DF2, so their agreement shows little, and RPBE has no dispersion, so it binds large fragments too weakly. A star marks what is adsorbed. Each fragment is alone in its cell on a clean face, where a film that grows is crowded and rough. Energies are electronic, with no zero-point energy unless they say so. The slab is Al64Cu32, with its lowest 40 atoms held, in a cell of 1.88 nm² by 25 Å, with a dipole correction. Its k-mesh is 2×2 shifted for structures and 2×2 shifted for energies, which are extrapolated from a Gaussian smearing of 0.2 eV. Each energy had a search for lower electronic states. rev-vdW-DF2's also tested for a magnet, and the other methods have spin only where it found one. Wavenumbers are with the slab held still, so by the reduced mass the stretch of a bond to one of its atoms is too low, by up to about half where that atom is much the lighter. Reactants and products are each at their lowest found, and apart, from runs that aren't among those timed here. Atoms count as bonded within 1.22 times the sum of their covalent radii plus 0.1 Å, and hollows of different stacking aren't told apart.", "search": "The learned potential PET-MAD began 32 scans, and refined the lowest, which it also tried at 24 other places. Another learned potential climbed from 32 copies of the lowest tops. A second search began from a low pose of Cu(hfac)* that DFT had relaxed. DFT tried 3 of the lowest paths, and a lower one may exist. Moves between sites and conformers are taken to be faster than the step. One calculator jumped between all these structures, which is the likely cause of any warning on its trajectory's energy.", "known_errors": ["Against 15 barriers of small molecules on Ru, Rh, Ir and NiAl, derived from measurements (three are those of functionals that match molecular beams, one of them RPBE), the mean absolute error was 0.41 eV (46% of the mean size) in rev-vdW-DF2, 0.50 (55%) in r²SCAN+rVV10, 0.35 (39%) in optB88-vdW and 0.16 (18%) in RPBE. On average rev-vdW-DF2 put the 7 from the gas 0.56 eV (77%) too low, the 5 splittings on the surface 0.29 eV (31%) too low and the 3 recombinations 0.28 eV (22%) too high. In rev-vdW-DF2, 29 differences between them of over 0.2 eV (0.87 on average) were 58% off, and 86% had the right sign. So rev-vdW-DF2 missed our pass mark (0.2 eV and 25%, with differences under 50% off and 85% right in sign). RPBE met it. Trends between faces are barely tested. No measured case had a halogen, a precursor or a large ligand, or was on Mo or a silicide.", "In all 26 whole reactions that were checked against tabulated enthalpies (of metal halides, carbonyls and RuO₄), all four methods put the way from the gaseous precursor to the film too far uphill, by a mean 1.6 to 1.9 eV a molecule (47% to 57% of the mean size). Their spread doesn't show this error, and how it's shared among the steps is unknown.", "A random 162 steps were searched again on PET-MAD alone, about three times as hard and from another seed. In rev-vdW-DF2 its top was over 0.1 eV lower (about 14% of a typical barrier) in 24, and that much higher in 11. Only 10 of the lower ones were converged saddles that lead to the products, and those were at most 0.5 eV lower.", "As a test of the program alone, VASP made r²SCAN+rVV10 single points on the same structures for 1099 steps of smaller fragments without spin. Its barriers differed from our DFT code's by a mean 0.004 eV (0.6% of their mean size), and by at most 0.03."], "outcome": "The top is a saddle that was converged on DFT's forces, with a negative curvature along its mode. DFT relaxations from its two sides gave the structures before and after it. Those could stop at 0.05 eV/Å, so either may be a shelf and no true minimum.", "top_above_the_reactants_eV": {"rev-vdW-DF2": 0.52, "r²SCAN+rVV10": 0.84, "optB88-vdW": 0.47, "RPBE": -0.13, "range": "0.97 eV, 198% of their mean size (0.37 eV without RPBE)"}, "reaction_energy_eV": {"rev-vdW-DF2": -0.09, "r²SCAN+rVV10": -0.02, "optB88-vdW": -0.14, "RPBE": 0.24, "range": "0.38 eV, 310% of their mean size (0.12 eV without RPBE)", "signs": "differ, but only by RPBE's"}, "rates": {"about": "By transition-state theory, at kT/h over the highest in free energy of the top and the two sides, with no tunnelling, diffusion or count of equivalent paths. Where two fragments meet, a constant is per site, and is to be multiplied by both coverages. The adsorbate's atoms vibrate harmonically on a rigid slab, with imaginary modes and those under 50 cm⁻¹ raised to that, which understates the entropy of what is loosely bound.", "°C": [200, 300, 400], "forward": {"rev-vdW-DF2_zero_point_change_to_the_top_eV": 0.01, "rev-vdW-DF2_prefactor_over_the_top_at_300_°C_per_s": "1.9e+13", "log10_rate_constant_per_s": {"rev-vdW-DF2": [7.6, 8.6, 9.3], "r²SCAN+rVV10": [4.1, 5.8, 6.9], "optB88-vdW": [8.1, 9.0, 9.7], "RPBE": [10.0, 10.5, 10.9], "range": [5.9, 4.7, 4.0], "range_without_RPBE": [4.0, 3.2, 2.8]}}, "backward": {"rev-vdW-DF2_zero_point_change_to_the_top_eV": 0.01, "rev-vdW-DF2_prefactor_over_the_top_at_300_°C_per_s": "5.4e+13", "log10_rate_constant_per_s": {"rev-vdW-DF2": [7.0, 8.2, 9.1], "r²SCAN+rVV10": [4.3, 6.0, 7.2], "optB88-vdW": [7.0, 8.3, 9.1], "RPBE": [13.0, 13.1, 13.1], "range": [8.7, 7.1, 5.9], "range_without_RPBE": [2.7, 2.3, 1.9]}}}, "in_rev-vdW-DF2": {"apart": {"Cu(hfac)*": "Cu to 5 Al and 1 Cu; O to 1 Al (×2); C to 1 Cu", "Cu*": "Cu to 5 Al and 1 Cu", "hfac*": "O to 1 Al; C to 1 Cu; C to 1 Al; O to 2 Al; F to 1 Al"}, "along_the_path": {"before": {"eV_against_the_top_on_the_structures_mesh": -0.1, "parting_Cu1–O7_Å": 2.04, "bonded": "Cu to 5 Al and 1 Cu; O to 1 Al (×2)"}, "top": {"eV_against_the_top_on_the_structures_mesh": 0.0, "parting_Cu1–O7_Å": 2.44, "bonded": "Cu to 4 Al and 1 Cu; O to 1 Al (×2)"}, "after": {"eV_against_the_top_on_the_structures_mesh": -0.14, "parting_Cu1–O7_Å": 3.28, "bonded": "Cu to 5 Al and 3 Cu; O to 1 Al (×2)"}}, "at_the_top": {"bonds_to_the_slab_Å": {"Cu1–Al(s)": [2.35, 2.55, 2.56, 2.66], "Cu1–Cu(s)": [2.65], "O2–Al(s)": [1.85], "O7–Al(s)": [1.89]}, "own_bonds_Å": {"O2–C3": 1.3, "C3–C4": 1.4, "C4–C6": 1.39, "C6–O7": 1.3, "C6–C8": 1.52, "C8–F9": 1.35, "C8–F10": 1.35, "C8–F11": 1.36, "C3–C12": 1.52, "C12–F13": 1.35, "C12–F14": 1.35, "C12–F15": 1.36}, "bader_charge_e": -2.02, "bader_charges_e": {"Cu1": -0.7, "O2": -1.3, "C3": 0.72, "C4": 0.0, "C6": 0.7, "O7": -1.28, "C8": 1.75, "F9": -0.62, "F10": -0.63, "F11": -0.63, "C12": 1.75, "F13": -0.63, "F14": -0.63, "F15": -0.63}, "work_function_eV": {"clean": 4.58, "with_it": 4.67}, "d_band_centre_of_the_bonded_atoms_when_clean_eV": -3.79, "largest_move_of_a_slab_atom_Å": 0.97, "wavenumbers_cm-1": "11 19 23 29 33 48 76 92 95 105 128 138 159 179 241 249 250 315 353 370 466 477 496 503 566 576 638 652 702 713 789 823 905 1036 1047 1077 1096 1122 1135 1200 1249 1350 1441 1503 3154", "structure_Å": "Cu1 0.00 0.00 -0.08; O2 -3.60 -1.08 1.96; C3 -3.30 -1.66 3.08; C4 -2.04 -1.66 3.69; H5 -1.90 -2.22 4.61; C6 -0.99 -0.92 3.17; O7 -1.07 -0.16 2.11; C8 0.39 -0.96 3.81; F9 0.94 0.27 3.88; F10 0.36 -1.49 5.05; F11 1.23 -1.73 3.05; C12 -4.45 -2.46 3.68; F13 -4.19 -2.85 4.95; F14 -5.59 -1.74 3.69; F15 -4.68 -3.58 2.94; Cu(s) -0.94 -1.31 -2.19; Al(s) 1.26 0.14 -2.06; Al(s) 0.26 2.47 -0.65; Al(s) 0.72 -2.50 -0.66; Al(s) -2.40 -0.31 0.77"}}, "notes": ["Whatever has over nine atoms other than H is in a wider cell than the rest. Each energy is taken against its own cell's clean slab.", "In RPBE the top lies below the reactants or the products, so the barrier is only the rise to the higher of those."], "doubts": ["Some of these results are doubtful; see the notes after them."], "notes_on_the_results": {"doubts": ["hfac* moves an atom of the slab by 0.81 Å, so it doesn't simply lie on the face as that was cut.", "On a rigid slab the saddle has no imaginary mode, so its lowest one is left out of the rates.", "The top moves an atom of the slab by 0.97 Å, so it doesn't simply lie on the face as that was cut."]}, "run_times": ["a search for a fragment's poses with the learned potential PET-MAD (111 atoms): 1,250 s on 16 vCPUs (Intel Xeon).", "a search for a step's saddles with the learned potential PET-MAD, 2 runs (111 atoms): 1,439 to 2,220 s each on 16 vCPUs (Intel Xeon).", "rev-vdW-DF2 search for a saddle and its ends in our DFT code, with the learned potential PET-MAD choosing the steps, 3 runs (111 atoms): 1,313 to 1,510 s each on 16 vCPUs (AMD EPYC, Intel Xeon).", "rev-vdW-DF2 relaxation of a slab in our DFT code (96 atoms): 142 s on 16 vCPUs (Intel Xeon).", "rev-vdW-DF2 single point on a slab in our DFT code, with a search for lower electronic states, 3 runs (96 to 111 atoms): 40 to 621 s each on 16 vCPUs (Intel Xeon).", "r²SCAN+rVV10 single point on a slab in our DFT code, with a search for lower electronic states, 2 runs (96 to 111 atoms): 136 to 191 s each on 16 vCPUs (AMD EPYC, Intel Xeon).", "optB88-vdW single point on a slab in our DFT code, with a search for lower electronic states, 2 runs (96 to 111 atoms): 31 to 58 s each on 16 vCPUs (AMD EPYC).", "RPBE single point on a slab in our DFT code, with a search for lower electronic states, 2 runs (96 to 111 atoms): 27 to 37 s each on 16 vCPUs (AMD EPYC).", "searches for saddles and their ends with a learned potential, and not DFT (111 atoms): 52 s on one shared H100.", "rev-vdW-DF2 force constants of an adsorbate by finite differences in our DFT code, 3 runs (111 atoms): 829 to 1,153 s each on 16 vCPUs (Intel Xeon)."]}